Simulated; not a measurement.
{"formula": "Cu2GeSe3", "space_group": "Imm2", "property": "dilute substitutional solute", "of": {"solute": "Cr"}, "method": {"name": "r²SCAN supercell, relaxed in a fixed cell and corrected for its strain", "program": "dft", "known_error": "In pure non-magnetic metals, plain r²SCAN missed 22 measured heats of solution by 0.13 eV on average and up to 0.5, 32 changes of volume by 0.6 Å³ and up to 3.8, with transition metals' the worst, and 18 bindings with a vacancy by 0.07 eV and up to 0.2, and all three heats at saturation were 0.3 to 0.7 eV too high; no compound was checked."}, "notes": ["One atom of Cr took the place of one of Ge or Cu or Se in a supercell of 48 atoms that repeats every 9.7 Å, and the atoms were relaxed in the fixed cell. Each of four unlike sites was calculated.", "An element's sites are numbered in the order in which the structure lists them.", "The remaining notes are on the crystal's structure and ground state.", "r²SCAN puts Cu's and Ag's filled d levels too high, so such a compound's gap is typically 0.6 to 1.1 eV too narrow, and can close."], "structure": {"cell": {"a": 3.986, "b": 11.727, "c": 5.537}, "sites": [["Cu", "4d", 0, 0.3327, 0], ["Ge", "2a", 0, 0, 0.0293], ["Se", "2b", 0, 0.5, 0.255], ["Se", "4d", 0, 0.1699, 0.2629]], "relaxed_in": "r²SCAN", "starting_structure": "a calculated one from the Materials Project"}, "values": {"replaces": "Ge", "heat_of_solution_from_its_element_eV": -0.64, "chemical_potential_of_the_replaced_atom_for_that_heat_from_its_element_eV": 0.0, "heat_of_solution_at_saturation_eV": 0.82, "change_of_volume_Å3_per_solute_atom": -4.0, "solute_moment_μB": 3.0}, "ground_state": {"method": "r²SCAN", "program": "dft", "energy_above_hull_meV_per_atom": 12, "magnetic_order": "none"}, "notes_on_the_results": {"notes": ["Its heat of solution on Ge is −0.64 eV, counted from antiferromagnetic bcc Cr (space group Im-3m), so dissolving it gives off heat. That is for the growth of the host that favours the solute most, with a chemical potential, counted from the element at 0 K, of 0.00 eV for Ge, in equilibrium with elemental Ge. The heat would be −0.04 eV on Cu, 1.38 eV on Se1 and 2.29 eV on Se2, in the growth that favours each. At saturation the heat on Ge is 0.82 eV, with chemical potentials, counted from the elements at 0 K, of −1.46 eV for Cr and 0.00 eV for Ge, in equilibrium with elemental Ge, solid GeSe₂ from the Materials Project and solid CrGeSe₃ (structure by analogy). That heat depends on how stable solid CrGeSe₃ really is, for which only a predicted structure was used. The higher the heat at saturation, the less dissolves. r²SCAN puts the magnetic metal Cr too low in energy beside many of its compounds, so a heat that is counted from it may be some tenths of an eV too high, above all where the solute loses its moment.", "With the Cr on Ge, relaxing moves the nearest atoms: 4 Se by between 0.07 Å inwards and 0.06 Å outwards. The Cr ends 0.15 Å off the site, and as nearest neighbours has 4 Se at 2.39 to 2.48 Å. By the cell's stress and the host's bulk modulus, each atom of Cr would shrink the crystal by 4.0 Å³, or 19% of a mean atom's volume. The Cr has a moment of 2.98 μB. A real solute's may fluctuate or be screened, which this calculation can't show, and its size and heat depend on it. The cell has a net moment of 2.66 μB, along the solute's.", "On Cu the Cr would change the volume by +10.3 Å³, has a moment of 3.55 μB, and has 4 Se at 2.48 to 2.54 Å. On Se1 it would change the volume by −2.9 Å³, ends 0.67 Å off the site, has a moment of 3.86 μB, and has 2 Ge at 2.63 Å and 2 Cu at 2.68 Å. On Se2 it would change the volume by +1.9 Å³, ends 0.89 Å off the site, has a moment of 4.10 μB, and has 3 Cu at 2.72 to 2.81 Å, 1 Ge at 2.74 Å and 2 Se at 3.05 Å.", "No site between the atoms was calculated. Each cell was relaxed again after the Cr had been pushed 0.3 Å off its place, so that no symmetry could hold it. That gained no more than 0.02 eV. A lower form may still have been missed. Zero-point motion and the entropy of vibrations are left out."]}, "run_times": {"this_property": ["Choice of a supercell: 2 s on 16 vCPUs (Intel Xeon).", "r²SCAN single point (6 atoms, 1,152 k-points): 34 s on 16 vCPUs (AMD EPYC).", "r²SCAN single point, 10 runs: from 32 s (6 atoms, 1,152 k-points) to 6.3 min (48 atoms, 144 k-points, spin-polarised) on 16 vCPUs (AMD EPYC), summing to 26 min.", "r²SCAN relaxation in a fixed cell, 16 runs (48 atoms, 16 k-points): from 36 s (5 steps) to 3.2 min (spin-polarised, 6 steps) on 16 vCPUs (AMD EPYC), summing to 27 min.", "Together these used 14 vCPU-hours.", "Its runs, timed or not, include those on the perfect crystal, but not any shared ones behind its elements' energies and its competing phases."]}}